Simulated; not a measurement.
{"material": "amorphous B₀.₅La₀.₅O₀.₉₁N₀.₃₉ on GaN", "family": "amorphous insulators on GaN and silicon carbide", "design": {"channel": "GaN", "host": "B", "guest": "La", "share": 0.5, "nitrogen": 0.3}, "what": "one cell of amorphous B₀.₅La₀.₅O₀.₉₁N₀.₃₉", "formula": "La23B23N18O42", "method": "Quenched from the melt with the learned potential PET-MAD, which also gave the vibrations, and relaxed with its cell in r²SCAN (our DFT code). The gap with vibrations is from one snapshot, so its difference from the gap at rest is noisy. A gap is at Γ. It passes over one filled level for every 20 anions, and up to as many empty ones that are spread over fewer than ten atoms. The optical permittivity is from r²SCAN in VASP.", "check_against_measurements": {"summary": "Barriers for holes were compared with 18 photoemission values from three groups, mostly of simple oxides on GaN. A change of insulator within one group's values was 0.63 eV off, against 1.03 eV for predicting no change, but among the metal oxides alone it was hardly better than predicting no change. Barriers for electrons failed the same check (1.6 eV off, no better than no change), and oxynitrides, the interface's own dipole and the other properties are unchecked.", "properties": {"barrier for holes": {"bar": "missed, with an error in a change of 0.63 eV, where 0.5 was allowed and predicting no change gives 1.03", "least_change_taken_as_resolved": "0.65 eV"}}, "failed": {"barrier for electrons": "an error in a change of 1.63 eV, against a bar of 0.50 and 1.60 for predicting no change"}}, "known_limit": "Against 12 measured cases on GaN and SiC, ten of this method's conduction edges were within about 0.8 eV, as often high as low. MgO's was about 3 eV too low, and that of an oxide of Al and Ti 1.5 eV too high. So a change in the barrier for electrons between insulators was no better than predicting none.", "caveats": ["By our own rule, a cell is partly crystallised if its cations' strongest Bragg peak is over half a perfect crystal's. Glassy ones have 0.15 to 0.4 of it, and some lie between.", "The hybrid's gaps of these glasses can miss those of real films by about 2 eV either way. Silica's is 9.9 eV against a measured 8.9 (Afanas'ev and Stesmans, 2000), and MgO's barriers on GaN are 2.3 eV for holes and 0.1 for electrons, against a measured 1.2 and 2.8 (Supardan and colleagues, 2019)."], "quench_ps": 13.8, "partly_crystallised": false, "density_g_cm3": 4.638, "optical_permittivity_zz": 3.673, "gap_ev": {"r2scan": 3.332, "hse06": 4.209, "dielectric_dependent_pbe0": 5.12, "dielectric_dependent_pbe0_with_vibrations": 5.114}, "cations": {"B": {"anions_around": 2.957, "median_bond_angstrom": 1.413}, "La": {"anions_around": 6.826, "median_bond_angstrom": 2.532}}, "largest_force_left_ev_angstrom": 0.035, "structure_from_learned_potential": {"lattice_angstrom": [[11.571, 0.0, 0.0], [0.0, 11.571, 0.0], [0.0, 0.0, 11.571]], "sites_fractional": [["B", 0.2867, 0.5162, 0.1739], ["O", 0.6614, 0.2434, 0.6636], ["O", 0.2414, 0.2126, 0.9268], ["B", 0.855, 0.6567, 0.3606], ["La", 0.3198, 0.8924, 0.2487], ["O", 0.3192, 0.0594, 0.6221], ["N", 0.9705, 0.0278, 0.1766], ["La", 0.4286, 0.1713, 0.9729], ["O", 0.8566, 0.3537, 0.132], ["O", 0.5411, 0.7154, 0.8404], ["O", 0.7438, 0.3022, 0.3745], ["O", 0.6202, 0.5112, 0.4555], ["O", 0.3785, 0.2425, 0.1691], ["N", 0.6954, 0.1603, 0.1587], ["La", 0.4461, 0.2209, 0.619], ["B", 0.6074, 0.5651, 0.5599], ["La", 0.9016, 0.9485, 0.8181], ["O", 0.8604, 0.545, 0.3944], ["B", 0.0135, 0.6603, 0.932], ["B", 0.603, 0.9958, 0.5747], ["O", 0.1024, 0.6899, 0.6169], ["B", 0.6317, 0.7079, 0.3197], ["B", 0.6397, 0.2551, 0.1006], ["La", 0.9582, 0.818, 0.1629], ["La", 0.1233, 0.4451, 0.6509], ["O", 0.0051, 0.7796, 0.9533], ["O", 0.5576, 0.0692, 0.4989], ["La", 0.1356, 0.6699, 0.4042], ["N", 0.5462, 0.6728, 0.5768], ["O", 0.2886, 0.7083, 0.9058], ["N", 0.8388, 0.4069, 0.802], ["O", 0.0126, 0.0582, 0.9704], ["B", 0.5294, 0.9495, 0.1139], ["B", 0.1544, 0.039, 0.3851], ["N", 0.6985, 0.5641, 0.9829], ["La", 0.1687, 0.9188, 0.6056], ["O", 0.7391, 0.8471, 0.842], ["N", 0.0061, 0.3121, 0.515], ["N", 0.0862, 0.1023, 0.4687], ["La", 0.4215, 0.5575, 0.3971], ["B", 0.8174, 0.5869, 0.0023], ["O", 0.5636, 0.6444, 0.2487], ["B", 0.9027, 0.5111, 0.8015], ["B", 0.992, 0.6771, 0.6687], ["La", 0.3848, 0.6767, 0.7302], ["La", 0.2333, 0.3218, 0.3513], ["O", 0.1227, 0.2955, 0.7775], ["B", 0.394, 0.4279, 0.8022], ["N", 0.5947, 0.0151, 0.0306], ["O", 0.75, 0.6966, 0.3092], ["La", 0.7239, 0.4773, 0.231], ["B", 0.7179, 0.1446, 0.6944], ["B", 0.1982, 0.657, 0.1654], ["O", 0.8175, 0.1384, 0.755], ["B", 0.2293, 0.6314, 0.9744], ["O", 0.5028, 0.99, 0.2237], ["N", 0.5653, 0.3415, 0.1598], ["O", 0.441, 0.3175, 0.807], ["O", 0.325, 0.7276, 0.3863], ["O", 0.327, 0.463, 0.7114], ["N", 0.1552, 0.7678, 0.1805], ["O", 0.0763, 0.2955, 0.2298], ["N", 0.2925, 0.6061, 0.0835], ["N", 0.1794, 0.5489, 0.2348], ["N", 0.9499, 0.5592, 0.6932], ["O", 0.4397, 0.0731, 0.7854], ["N", 0.3748, 0.4448, 0.2164], ["O", 0.4396, 0.5079, 0.877], ["O", 0.2952, 0.0095, 0.057], ["La", 0.8901, 0.2075, 0.2734], ["N", 0.9053, 0.592, 0.9059], ["La", 0.6361, 0.41, 0.8444], ["La", 0.804, 0.3953, 0.5481], ["La", 0.8758, 0.2449, 0.9232], ["O", 0.6479, 0.2616, 0.9796], ["La", 0.5595, 0.9134, 0.852], ["La", 0.7418, 0.6758, 0.771], ["O", 0.0938, 0.9574, 0.7707], ["O", 0.67, 0.0334, 0.6679], ["O", 0.162, 0.9197, 0.3946], ["O", 0.4195, 0.2879, 0.4353], ["O", 0.6523, 0.5096, 0.6558], ["O", 0.068, 0.3028, 0.9767], ["O", 0.2265, 0.0913, 0.3056], ["B", 0.4415, 0.3464, 0.1758], ["B", 0.3638, 0.0027, 0.7185], ["O", 0.9228, 0.7708, 0.6899], ["N", 0.8121, 0.0397, 0.0159], ["La", 0.1518, 0.1428, 0.1106], ["N", 0.1152, 0.5937, 0.951], ["B", 0.928, 0.0416, 0.0611], ["O", 0.5898, 0.7861, 0.3998], ["B", 0.7036, 0.0675, 0.0693], ["B", 0.5714, 0.7776, 0.5176], ["La", 0.505, 0.6455, 0.031], ["B", 0.0456, 0.2065, 0.4976], ["N", 0.3394, 0.8854, 0.7472], ["O", 0.8672, 0.607, 0.1131], ["O", 0.5806, 0.8778, 0.5839], ["O", 0.2343, 0.4923, 0.4735], ["B", 0.147, 0.2723, 0.8878], ["La", 0.5551, 0.1722, 0.319], ["O", 0.9445, 0.7313, 0.3512], ["La", 0.0272, 0.4593, 0.104], ["La", 0.201, 0.893, 0.9226], ["O", 0.4827, 0.8438, 0.0782]]}, "structure_after_r2scan": {"lattice_angstrom": [[11.637, -0.154, 0.299], [-0.154, 11.661, 0.199], [0.299, 0.199, 11.536]], "sites_fractional": [["B", 0.2652, 0.5156, 0.1782], ["O", 0.6762, 0.2413, 0.6641], ["O", 0.2385, 0.2051, 0.9208], ["B", 0.8502, 0.6611, 0.367], ["La", 0.3088, 0.8766, 0.2417], ["O", 0.3466, 0.0607, 0.6204], ["N", 0.964, 0.0111, 0.1707], ["La", 0.4214, 0.1675, 0.9678], ["O", 0.844, 0.3481, 0.1241], ["O", 0.5529, 0.7274, 0.8437], ["O", 0.7786, 0.3226, 0.3795], ["O", 0.5997, 0.511, 0.4596], ["O", 0.3658, 0.2533, 0.1542], ["N", 0.6521, 0.1707, 0.1746], ["La", 0.4654, 0.2304, 0.6149], ["B", 0.6169, 0.5659, 0.5606], ["La", 0.9228, 0.9458, 0.8049], ["O", 0.8574, 0.5544, 0.4138], ["B", 0.0154, 0.6568, 0.9269], ["B", 0.6132, 0.0054, 0.558], ["O", 0.1191, 0.7032, 0.6165], ["B", 0.6307, 0.7011, 0.3136], ["B", 0.6048, 0.2699, 0.1217], ["La", 0.9506, 0.8093, 0.155], ["La", 0.1346, 0.4452, 0.6646], ["O", 0.0106, 0.7748, 0.9459], ["O", 0.5707, 0.0859, 0.4879], ["La", 0.1235, 0.6659, 0.4079], ["N", 0.5873, 0.6833, 0.5848], ["O", 0.2907, 0.6978, 0.8973], ["N", 0.8469, 0.4099, 0.7956], ["O", 0.0005, 0.0575, 0.9637], ["B", 0.5257, 0.9435, 0.1113], ["B", 0.1641, 0.0382, 0.3941], ["N", 0.6971, 0.5653, 0.9681], ["La", 0.1984, 0.9149, 0.6067], ["O", 0.7571, 0.8512, 0.8476], ["N", 0.0291, 0.3028, 0.5375], ["N", 0.1023, 0.0968, 0.4849], ["La", 0.4118, 0.5457, 0.3961], ["B", 0.8141, 0.5838, 0.9948], ["O", 0.567, 0.6387, 0.2419], ["B", 0.9088, 0.5167, 0.7952], ["B", 0.0064, 0.6848, 0.6655], ["La", 0.409, 0.6874, 0.7294], ["La", 0.1983, 0.3209, 0.3644], ["O", 0.1032, 0.2832, 0.7882], ["B", 0.4059, 0.4361, 0.7943], ["N", 0.6002, 0.016, 0.0359], ["O", 0.7492, 0.6894, 0.3089], ["La", 0.7216, 0.4686, 0.2499], ["B", 0.7281, 0.1401, 0.6869], ["B", 0.1832, 0.6528, 0.1595], ["O", 0.8229, 0.1289, 0.7501], ["B", 0.2265, 0.6231, 0.9707], ["O", 0.4889, 0.9735, 0.2223], ["N", 0.5447, 0.3562, 0.1913], ["O", 0.4444, 0.3246, 0.7985], ["O", 0.3156, 0.7156, 0.3803], ["O", 0.3378, 0.4753, 0.7084], ["N", 0.1503, 0.766, 0.168], ["O", 0.0566, 0.2798, 0.2344], ["N", 0.2833, 0.6004, 0.0815], ["N", 0.1536, 0.5474, 0.2333], ["N", 0.9651, 0.5659, 0.6872], ["O", 0.4585, 0.0769, 0.7833], ["N", 0.3473, 0.445, 0.2263], ["O", 0.4539, 0.512, 0.8677], ["O", 0.29, 0.0073, 0.0573], ["La", 0.8554, 0.1921, 0.2526], ["N", 0.9073, 0.5916, 0.8994], ["La", 0.6437, 0.4059, 0.8476], ["La", 0.8272, 0.3937, 0.5561], ["La", 0.8952, 0.2457, 0.9023], ["O", 0.5996, 0.2763, 0.0006], ["La", 0.5796, 0.922, 0.8577], ["La", 0.7455, 0.6822, 0.7634], ["O", 0.116, 0.9511, 0.7722], ["O", 0.6818, 0.0336, 0.6504], ["O", 0.1673, 0.9191, 0.4006], ["O", 0.391, 0.287, 0.443], ["O", 0.6643, 0.5056, 0.6517], ["O", 0.0743, 0.2968, 0.9893], ["O", 0.2364, 0.0932, 0.309], ["B", 0.4218, 0.3567, 0.1833], ["B", 0.387, 0.0054, 0.7186], ["O", 0.9363, 0.7761, 0.6838], ["N", 0.8066, 0.0883, 0.0428], ["La", 0.1433, 0.1349, 0.1174], ["N", 0.1123, 0.5885, 0.9494], ["B", 0.919, 0.0465, 0.0613], ["O", 0.5841, 0.7779, 0.3894], ["B", 0.688, 0.0894, 0.0841], ["B", 0.5888, 0.7819, 0.5089], ["La", 0.5073, 0.6402, 0.0297], ["B", 0.0574, 0.1948, 0.5212], ["N", 0.3612, 0.8884, 0.7509], ["O", 0.8565, 0.5989, 0.107], ["O", 0.5897, 0.8885, 0.5588], ["O", 0.2175, 0.4914, 0.4762], ["B", 0.1442, 0.2636, 0.8937], ["La", 0.4833, 0.1542, 0.3131], ["O", 0.9387, 0.7386, 0.352], ["La", 0.0148, 0.4506, 0.1042], ["La", 0.212, 0.883, 0.9257], ["O", 0.4819, 0.8411, 0.0685]]}, "run_times": ["r²SCAN and HSE06 on the channel's crystal in our DFT code (4 atoms): 11 s on 16 vCPUs (Intel Xeon).", "melt, quench and vibrations of the glass with PET-MAD, 6 runs (106 atoms): 2,447 to 2,637 s each on 4 vCPUs (AMD EPYC).", "r²SCAN relaxation of the glass in our DFT code, 6 runs (106 atoms): 281 to 1,489 s each on 16 vCPUs (AMD EPYC, Intel Xeon).", "levels of the glass in our DFT code, once with HSE06 and twice with dielectric-dependent PBE0, 6 runs (106 atoms): 204 to 820 s each on 16 vCPUs (AMD EPYC, Intel Xeon).", "melt and quench of the insulator on the channel with PET-MAD, 10 runs (291 atoms): 855 to 1,903 s each on 16 vCPUs (AMD EPYC, Intel Xeon).", "r²SCAN relaxation of the stack in our DFT code, 10 runs (381 atoms): 616 to 1,017 s each on 16 vCPUs (AMD EPYC, Intel Xeon)."]}